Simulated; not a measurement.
{"formula": "Ca2MgSi2O7", "space_group": "P-42_1m", "property": "relaxed structure and ground state", "method": {"name": "MS2", "program": "VASP 6.6.1", "in_general": "The crystal is relaxed with density functional theory in VASP, a plane-wave PAW code, using MS2, a meta-GGA functional, with spin. DFT starts from a learned potential's guess (PET-MAD or PET-OMat) where that lies near the starting structure, and from the starting structure too where the guess goes far. A few collinear magnetic orders are tried wherever a moment survives, and the relaxation keeps the starting symmetry unless such an order lowers it. All this is at 0 K, for perfectly ordered crystals, without zero-point energy, spin–orbit coupling, a Hubbard U or long-range dispersion forces. VASP gives the energies, forces and stresses, and our own optimiser moves the atoms and the cell, with the stress corrected for the finite cutoff. In our tests, runs on one structure settled in states up to 0.17 eV per atom apart, and volumes were up to 8% too small."}, "values": {"volume_Å3_per_atom": 12.71, "density_g_per_cm3": 2.97, "formation_energy_eV_per_atom": -3.036, "band_gap_eV": 4.91, "least_direct_gap_eV": 5.37, "magnetic_order": "none"}, "structure": {"cell": {"a": 7.819, "c": 4.988}, "sites": [["Ca", "4e", 0.1683, 0.6683, 0.4953], ["Mg", "2a", 0, 0, 0], ["Si", "4e", 0.3592, 0.8592, 0.0684], ["O", "2c", 0, 0.5, 0.8127], ["O", "4e", 0.3586, 0.8586, 0.7474], ["O", "8f", 0.0818, 0.1847, 0.7811]], "relaxed_in": "MS2", "starting_structure": "a calculated one from the Materials Project", "before_relaxation": {"space_group": "P-42_1m", "cell": {"a": 7.908, "c": 5.053}, "sites": [["Ca", "4e", 0.1699, 0.6699, 0.4973], ["Mg", "2a", 0, 0, 0], ["Si", "4e", 0.3591, 0.8591, 0.0693], ["O", "2c", 0, 0.5, 0.8135], ["O", "4e", 0.3573, 0.8573, 0.7495], ["O", "8f", 0.082, 0.1848, 0.7809]]}}, "notes_on_the_results": {"notes": ["Relaxed Ca₂MgSi₂O₇: space group P-42_1m, 24 atoms in the primitive cell, 12.71 Å³ per atom, 2.97 g/cm³", "Neighbours: Ca has 8 O at 2.40 to 2.72 Å. Mg has 4 O at 1.92 Å [MgO₄ tetrahedron]. Si has 4 O (1 at 1.60, 2 at 1.62 and 1 at 1.67 Å) [SiO₄ tetrahedron, angles 102 to 117°]. O1 has 2 Si at 1.67 Å (138° apart) and 2 Ca at 2.44 Å. O2 has 1 Si at 1.60 Å and 3 Ca (1 at 2.45 and 2 at 2.72 Å). O3 has 1 Si at 1.62 Å, 1 Mg at 1.92 Å and 2 Ca at 2.40 and 2.68 Å. The shortest Ca–Si distance is 3.00 Å, Mg–Si 3.04 Å, Si–Si 3.11 Å, Ca–Ca 3.72 Å and Ca–Mg 3.82 Å.", "Formation energy: −3.036 eV per atom, from fcc Ca (space group Fm-3m), hcp Mg (space group P6_3/mmc), Si (space group Fd-3m) and O₂ molecules.", "Magnetism: no moments survive from a start with parallel spins.", "Band gap (MS2): 4.91 eV, indirect, from Z to Γ. The least direct gap is 5.37 eV, at Γ."]}, "run_times": {"this_calculation": ["The learned potential PET-MAD, first guess at the structure, which DFT may not use (24 atoms): 12 s on 4 vCPUs (Intel Xeon).", "VASP, MS2 single point, 2 runs (24 atoms): 7.2 min (16 k-points, spin-polarised, light settings) and 8.4 min (72 k-points) on 4 vCPUs (AMD EPYC).", "The learned potential PET-OMat, finite-difference Hessian to precondition DFT's relaxation (24 atoms): 19 s on 4 vCPUs (Intel Xeon).", "VASP, MS2 relaxation (24 atoms, 16 k-points, 3 steps): 3.6 min on 16 vCPUs (AMD EPYC).", "VASP, MS2 single point with band energies (24 atoms, 45 k-points, bands at 51 k-points): 7.0 min on 16 vCPUs (AMD EPYC).", "Together these used 3.9 vCPU-hours."]}}